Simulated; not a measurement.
{"formula": "TiFeAl5", "space_group": "P4/mmm", "property": "magnetic moments under pressure", "method": {"name": "r²SCAN, from cells of slightly less and more volume with the shape and atoms relaxed, at 0 K", "program": "dft", "known_error": "In our tests of r²SCAN on three strongly magnetic metals, the net moment's fall with pressure was within 12% of the measured one in two of them, but three times too small in YFe₂, and in 29 crystals whose d ln m/d ln V was 1 or more, another meta-GGA found no magnetic order in half, and typically differed by a factor of two in the rest."}, "notes": ["The remaining notes are on the crystal's structure and ground state.", "r²SCAN puts the magnetic metals Cr, Fe and Co too low in energy beside many of their compounds, so one that has been made can seem unstable, most of all where that element is among its competing phases.", "r²SCAN can give a metal moments that are too large, or that the real one lacks, and can choose the wrong order."], "values": {"log_moment_slope_with_log_volume": 3.07, "hydrostatic_bulk_modulus_GPa": 111}, "structure": {"cell": {"a": 4.043, "c": 6.564}, "sites": [["Ti", "1a", 0, 0, 0], ["Fe", "1b", 0, 0, 0.5], ["Al", "1c", 0.5, 0.5, 0], ["Al", "4i", 0, 0.5, 0.2986]], "relaxed_in": "r²SCAN", "starting_structure": "a calculated one from the Alexandria database"}, "ground_state": {"method": "r²SCAN", "program": "dft", "energy_above_hull_meV_per_atom": 42, "magnetic_order": "antiferromagnetic"}, "notes_on_the_results": {"notes": ["With 2% less and more volume (steps of 0.02 in ln V), and the shape and atoms relaxed, in the same magnetic order, the pressure changes by +2.31 and −2.13 GPa, which is a bulk modulus of 111 GPa. Each 1% of volume changes a by 0.34% and c by 0.32%.", "The integral of the spin density's size, which is 0.28 μB per atom, changes by −6.34% when squeezed and by +5.95% when stretched, so d ln m/d ln V is 3.07."]}, "run_times": {"this_property": ["r²SCAN relaxation in a fixed cell, 5 runs (14 atoms, 400 k-points, spin-polarised): from 16 s (1 step) to 39 s (3 steps) on 16 vCPUs (Intel Xeon), summing to 2.2 min."]}}